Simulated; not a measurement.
{"formula": "LaPtZnGa2", "space_group": "Imm2", "property": "plasma frequency and Fermi velocity", "method": {"name": "r²SCAN", "program": "The DFT code and BoltzTraP2 26.3.1", "known_error": "In our tests on 28 metals, its plasma frequencies missed the measured ones by 13% in the median and were mostly too high, most of all in the magnets Fe and FeSn, at 1.7 and 2.6 times the measured."}, "notes": ["BoltzTraP2 interpolated the bands from 320 irreducible k-points. The sums over the Fermi surface are at 300 K, without spin–orbit coupling. The plasma frequency is Drude's, unscreened. All electrons are taken to have one mean free path λ, which isn't calculated. Correlations that make electrons heavier are left out."], "values": {"plasma_frequency_eV": 5.03, "rms_fermi_velocity_1e5_m_per_s": 6.65, "resistivity_times_mean_free_path_1e-16_ohm_m2": 13.4, "lowest_plasma_frequency_eV": 4.47, "highest_plasma_frequency_eV": 5.34, "resistivity_times_mean_free_path_along_best_axis_1e-16_ohm_m2": 11.7, "resistivity_times_mean_free_path_along_worst_axis_1e-16_ohm_m2": 18.6}, "structure": {"cell": {"a": 4.316, "b": 4.295, "c": 10.668}, "sites": [["La", "2a", 0, 0, 0], ["Pt", "2a", 0, 0, 0.3759], ["Zn", "2b", 0, 0.5, 0.2444], ["Ga", "2a", 0, 0, 0.608], ["Ga", "2b", 0, 0.5, 0.7503]], "relaxed_in": "r²SCAN", "starting_structure": "a calculated one from the Alexandria database"}, "ground_state": {"method": "r²SCAN", "program": "dft", "energy_above_hull_meV_per_atom": 25, "magnetic_order": "none"}, "notes_on_the_results": {"notes": ["The plasma frequency is 5.34 eV along a, 5.24 along b and 4.47 along c, with a root mean square of 5.03. On their own k-mesh, these sums have 0.43 states per eV and atom at the Fermi level.", "The resistivity times λ is 11.7 × 10⁻¹⁶ Ω m² along a, 11.7 along b and 18.6 along c, with a harmonic mean of 13.4."]}, "run_times": {"this_property": ["r²SCAN single point with band energies, 3 runs (5 atoms, 480 k-points): from 19 s (bands at 152 k-points) to 33 s (bands at 320 k-points) on 4 vCPUs (AMD EPYC), summing to 80 s.", "BoltzTraP2, band interpolation and Boltzmann transport, 2 runs (5 atoms, 3 bands): 7 s (152 irreducible k-points) and 7 s (320 irreducible k-points) on 4 vCPUs (Intel Xeon).", "Together these used 6.3 vCPU-minutes."]}}